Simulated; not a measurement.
{"formula": "Sr3Ir", "space_group": "Cmcm", "property": "plasma frequency and Fermi velocity", "method": {"name": "r²SCAN+rVV10", "program": "The DFT code and BoltzTraP2 26.3.1", "known_error": "In our tests on 28 metals, its plasma frequencies missed the measured ones by 13% in the median and were mostly too high, most of all in the magnets Fe and FeSn, at 1.7 and 2.6 times the measured."}, "notes": ["BoltzTraP2 interpolated the bands from 344 irreducible k-points. The sums over the Fermi surface are at 300 K, without spin–orbit coupling. The plasma frequency is Drude's, unscreened. All electrons are taken to have one mean free path λ, which isn't calculated. Correlations that make electrons heavier are left out."], "structure": {"cell": {"a": 4.272, "b": 13.705, "c": 9.775}, "sites": [["Sr", "4c", 0, 0.0877, 0.25], ["Sr", "8f", 0, 0.3456, 0.071], ["Ir", "4c", 0, 0.7409, 0.25]], "relaxed_in": "r²SCAN+rVV10", "starting_structure": "a calculated one from the Open Quantum Materials Database"}, "values": {"plasma_frequency_eV": 2.6, "rms_fermi_velocity_1e5_m_per_s": 3.88, "resistivity_times_mean_free_path_1e-16_ohm_m2": 29.5, "lowest_plasma_frequency_eV": 2.11, "highest_plasma_frequency_eV": 3.03, "resistivity_times_mean_free_path_along_best_axis_1e-16_ohm_m2": 21.9, "resistivity_times_mean_free_path_along_worst_axis_1e-16_ohm_m2": 43.7}, "ground_state": {"method": "r²SCAN+rVV10", "program": "dft", "energy_above_hull_meV_per_atom": 39, "magnetic_order": "none"}, "notes_on_the_results": {"notes": ["The plasma frequency is 3.03 eV along a, 2.58 along b and 2.11 along c, with a root mean square of 2.60. On their own k-mesh, these sums have 0.62 states per eV and atom at the Fermi level.", "The resistivity times λ is 21.9 × 10⁻¹⁶ Ω m² along a, 30.1 along b and 43.7 along c, with a harmonic mean of 29.5."]}, "run_times": {"this_property": ["r²SCAN+rVV10 single point with band energies, 5 runs (8 atoms, 162 k-points): from 10 s (bands at 66 k-points) to 16 s (bands at 344 k-points) on 16 vCPUs (AMD EPYC), summing to 71 s.", "BoltzTraP2, band interpolation and Boltzmann transport, 3 runs (8 atoms, 5 bands): from 2 s (144 irreducible k-points) to 3 s (66 irreducible k-points) on 4 vCPUs (AMD EPYC), summing to 7 s.", "Together these used 19 vCPU-minutes."]}}